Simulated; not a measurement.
{"title": "On fluorinated α-Al₂O₃(0001), with 15.3 F per nm², one Al atom takes 2 OCH₃ in exchange for the surface's halide", "sort": "ligand exchange", "process": "A model of a step in thermal atomic layer etching. Materials and reagents are varied systematically, so this pair needn't be a known or workable etch.", "surface": "fluorinated α-Al₂O₃(0001), with 15.3 F per nm². The reacting atom is one of the top Al atoms, chosen for its bonds to F. It starts with 3 O and 3 F as neighbours, of which no F is terminal.", "notation": "Each energy is that of its equation's right side less the left, so it's negative where energy is released. What isn't in square brackets is a gas.", "series": [{"series": "On fluorides and fluorinated surfaces, a metal atom takes 2 OCH₃ in exchange for the surface's halide", "what_changes": "the surface", "here": "fluorinated α-Al₂O₃(0001), with 15.3 F per nm²"}, {"series": "On surfaces of Al₂O₃ that end in a halide, a metal atom takes 2 OCH₃ in exchange for the surface's halide", "what_changes": "the face or the site", "here": "fluorinated α-Al₂O₃(0001), with 15.3 F per nm²"}, {"series": "On fluorinated α-Al₂O₃(0001), with 15.3 F per nm², one Al atom takes 2 of an anionic ligand in exchange for the surface's halide", "what_changes": "the ligand", "here": "OCH₃"}, {"series": "On fluorinated α-Al₂O₃(0001), with 15.3 F per nm², one Al atom takes one OCH₃ after another", "what_changes": "their number", "here": 2}], "method": {"slab": "The slab was cut from the bulk crystal, with 4 Al–O₃–Al layers, of which the lowest is held. Each outer Al and its three O were replaced by three F. Its back has the same ending, which is held too. For this record DFT relaxed all but the 28 held atoms of the slab's 126 (Al₄₂O₄₂F₄₂), in a periodic cell of 12.58 by 12.58 Å at 120° (1.37 nm²) that is 25 Å high.", "dft": "Plane-wave PAW DFT in our DFT code, with a cutoff of 570 eV (around which the plane waves fade out), the Γ point alone, Gaussian smearing of 0.02 eV and a dipole correction. Each gas is one molecule in a box, at the same cutoff. Structures were converged on r²SCAN+rVV10's own forces, to 0.03 eV/Å unless a doubt says otherwise, by our optimiser, in which a learned potential only chooses the next point. Each energy is then a single point with a search for lower electronic states, magnetic ones included. The values in HSE06-D3(BJ), rev-vdW-DF2, RPBE and ωB97M-V are such single points on r²SCAN+rVV10's structures, and not those methods' own minima or saddles. RPBE has no dispersion term, so can put a state that dispersion binds, as it does a large adsorbed molecule, far too high.", "search": "Each changed surface was searched with the potential PET-MAD-S 1.6, learned from r²SCAN without spin, with D3(BJ) added, in 144 to 480 relaxations from random starts, short hot dynamics, ligands placed anew and hops of anions. Only forms in which every ligand is whole and bonded to the reacting atom, and no other metal atom has moved by over 1.6 Å, were counted. Those counts include a deeper search, from new starts and with more moves of anions, for the surface with 2 OCH₃ on its Al atom and 2 F fewer and the surface without its Al atom and 3 F. The vacancy was also searched without the limit on moves, which gained 0.1 eV at most. Molecules' shapes and spins were searched with the learned potential OrbMol-v2. DFT relaxed the lowest one or few of each, and its own lowest is given. A lower form may exist."}, "known_errors": ["This sort missed our check against the temperatures at which chlorosilanes and TiCl₄ begin to etch fluoride powders, which tests only an order. Over 17 cases, the energy of an atom's whole removal from one flat face in r²SCAN+rVV10 put 28 of 38 like pairs (74%) in the measured order, where the mark was 75% and chance gives 50%. Those cases rest on seven slabs, and no other ligand or sort of surface was tested.", "A search with twice the effort and another seed led DFT to a form of one of the changed surfaces over 0.1 eV lower in 11 of 46 repeated cases (by up to 1.33 eV). Those repeats were made without any deeper search. On halides, slabs with 1.5 to 2.1 times the atoms changed 12 cases' energies by 0.076 eV on average (2.1% of their mean size), and by at most 0.22. VASP, on the same structures and where it found the same total moments, changed 26 cases' energies by 0.035 eV on average (1.3% of their mean size), and by at most 0.18. A finer k-mesh changed 24 cases' energies by 0.007 eV on average (0.2% of their mean size), and by at most 0.08.", "With two or more ligands on the atom, one search alone can miss a far lower form. ", "Molecules and crystals passed our check of the changes between like cases, against measured or tabulated enthalpies, which include the vibrations that these energies lack. r²SCAN+rVV10's mean errors, with their shares of the enthalpies' mean size, were 0.17 eV (5%) for 19 sublimations of halides, 0.10 eV (9%) for 13 gaseous dimers and adducts, 0.31 eV (33%) for 9 gas reactions that each exchange two to four F for Cl (half of it from InF₃ alone) and 0.33 eV (35%) for 4 reactions that form gaseous acetylacetonates. In the first two groups its values mostly lie above the enthalpies. On r²SCAN+rVV10's structures the four shares were 4, 8, 50 and 52% in HSE06-D3(BJ); 11, 10, 39 and 46% in rev-vdW-DF2; 43, 42, 41 and 53% in RPBE; 4, 5, 35 and 24% in ωB97M-V.", "Energies are electronic ones, extrapolated to no smearing, with no zero-point, thermal or entropy terms and no spin–orbit coupling. They hold for this slab and coverage, and the slab's size wasn't varied for this case.", "These are differences between minima. No barrier was calculated, nor any decomposition of the ligands, and each gas is the one written molecule, though some would condense or form larger ones."], "doubts": ["Its metal atoms are sixfold, under a closed layer of bridging F, so it's probably far less reactive than a rough fluorinated surface."], "values": [{"quantity": "energy to take up the last ligand from its acid", "definition": "[the surface with 1 OCH₃ on its Al atom and 1 F fewer] + CH₃OH → [the surface with 2 OCH₃ on its Al atom and 2 F fewer] + HF", "eV": {"r²SCAN+rVV10": 0.3, "HSE06-D3(BJ)": 0.23, "rev-vdW-DF2": 0.28, "RPBE": 0.72, "ωB97M-V": 0.21}, "agreement": "The 4 methods with dispersion agree on the sign, and span 0.09 eV, or 30% of r²SCAN+rVV10's value. RPBE, without dispersion, has the same sign as r²SCAN+rVV10."}, {"quantity": "energy for the atom to leave with its ligands", "definition": "[the surface with 2 OCH₃ on its Al atom and 2 F fewer] → [the surface without its Al atom and 3 F] + AlF(OCH₃)₂", "eV": {"r²SCAN+rVV10": 5.4, "HSE06-D3(BJ)": 5.25, "rev-vdW-DF2": 4.57, "RPBE": 2.31, "ωB97M-V": 5.34}, "agreement": "The 4 methods with dispersion agree on the sign, and span 0.83 eV, or 15% of r²SCAN+rVV10's value. RPBE, without dispersion, has the same sign as r²SCAN+rVV10."}, {"quantity": "energy for the atom to leave as its plain halide", "definition": "[the starting surface] → [the surface without its Al atom and 3 F] + AlF₃", "eV": {"r²SCAN+rVV10": 4.86, "HSE06-D3(BJ)": 4.6, "rev-vdW-DF2": 4.01, "RPBE": 2.45, "ωB97M-V": 4.67}, "agreement": "The 4 methods with dispersion agree on the sign, and span 0.85 eV, or 17% of r²SCAN+rVV10's value. RPBE, without dispersion, has the same sign as r²SCAN+rVV10."}, {"quantity": "energy of the whole removal from this site", "definition": "[the starting surface] + 2 CH₃OH → [the surface without its Al atom and 3 F] + AlF(OCH₃)₂ + 2 HF", "eV": {"r²SCAN+rVV10": 5.86, "HSE06-D3(BJ)": 5.55, "rev-vdW-DF2": 4.97, "RPBE": 3.52, "ωB97M-V": 5.64}, "agreement": "The 4 methods with dispersion agree on the sign, and span 0.89 eV, or 15% of r²SCAN+rVV10's value. RPBE, without dispersion, has the same sign as r²SCAN+rVV10."}, {"quantity": "dimerisation energy of the product", "definition": "2 AlF(OCH₃)₂ → (AlF(OCH₃)₂)₂", "eV": {"r²SCAN+rVV10": -3.08, "HSE06-D3(BJ)": -2.96, "rev-vdW-DF2": -2.76, "RPBE": -2.26, "ωB97M-V": -2.99}, "agreement": "The 4 methods with dispersion agree on the sign, and span 0.32 eV, or 10% of r²SCAN+rVV10's value. RPBE, without dispersion, has the same sign as r²SCAN+rVV10."}, {"quantity": "energy to take up the last ligand from another reagent", "definition": "[the surface with 1 OCH₃ on its Al atom and 1 F fewer] + Si(CH₃)₃(OCH₃) → [the surface with 2 OCH₃ on its Al atom and 2 F fewer] + SiF(CH₃)₃", "eV": {"r²SCAN+rVV10": -0.24, "HSE06-D3(BJ)": -0.28, "rev-vdW-DF2": -0.23, "RPBE": 0.11, "ωB97M-V": -0.3}, "agreement": "The 4 methods with dispersion agree on the sign, and span 0.07 eV, or 29% of r²SCAN+rVV10's value. RPBE, without dispersion, has the opposite sign to r²SCAN+rVV10."}, {"quantity": "energy of the whole removal from this site by that reagent", "definition": "[the starting surface] + 2 Si(CH₃)₃(OCH₃) → [the surface without its Al atom and 3 F] + AlF(OCH₃)₂ + 2 SiF(CH₃)₃", "eV": {"r²SCAN+rVV10": 4.77, "HSE06-D3(BJ)": 4.54, "rev-vdW-DF2": 3.96, "RPBE": 2.29, "ωB97M-V": 4.6}, "agreement": "The 4 methods with dispersion agree on the sign, and span 0.81 eV, or 17% of r²SCAN+rVV10's value. RPBE, without dispersion, has the same sign as r²SCAN+rVV10."}], "notes": ["In the search for the surface with 2 OCH₃ on its Al atom and 2 F fewer, the learned potential met a form 0.11 eV below its own lowest, in which a ligand was no longer bonded to the reacting atom, and which DFT didn't calculate. That form was passed over, so the state may be metastable."], "states": {"about": "All of these are r²SCAN+rVV10's, unless a key names another method. An atom's number is its place in the cell, and a bonded neighbour is any atom within about 1.3 times the sum of the covalent radii. A slab's gap and edges are those of the whole thin slab at its k-points, surface states and underside included, so they aren't the material's own. Where a molecule has no bound empty level, its LUMO is a state of its box. The dipole is the whole cell's, and is positive where its positive end is on top. Numbers differ from state to state. Positions are those of the reacting atom, its ligands and their bonded neighbours, or of the atoms around a vacancy, with the vacuum along +z.", "each": [{"state": "the starting surface", "formula": "Al₄₂O₄₂F₄₂", "bonded_neighbours_Å": {"Al104": "F113 1.76, F116 1.76, F120 1.76, O79 1.92, O74 1.92, O73 1.92"}, "bonds_that_tie_it_to_the_surface_Å": {"Al104": [1.76, 1.76, 1.76, 1.92, 1.92, 1.92]}, "bader_charges_e": {"Al104": 2.62}, "gap_eV": {"r²SCAN+rVV10": 7.71, "HSE06-D3(BJ)": 8.7}, "band_edges_from_the_vacuum_eV": {"r²SCAN+rVV10": {"highest_filled": -9.32, "lowest_empty": -1.61}, "HSE06-D3(BJ)": {"highest_filled": -10.19, "lowest_empty": -1.5}}, "dipole_e_Å": -0.04, "positions_Å": "O73 1.11 0.96 10.24; O74 0.28 -1.44 10.24; O79 -1.39 0.48 10.24; Al104 0.00 0.00 11.48; F113 1.52 -0.31 12.31; F116 -1.03 -1.15 12.31; F120 -0.49 1.47 12.31"}, {"state": "the surface with 1 OCH₃ on its Al atom and 1 F fewer", "formula": "Al₄₂CH₃O₄₃F₄₁", "bonded_neighbours_Å": {"Al104": "F113 1.77, F119 1.77, O126 1.78, O74 1.92, O73 1.93, O79 1.93"}, "bonds_that_tie_it_to_the_surface_Å": {"Al104": [1.77, 1.77, 1.92, 1.93, 1.93]}, "ligands'_bonds_to_metal_atoms_Å": ["OCH₃: O126–Al96 1.85, O126–Al104 1.78"], "rise_from_its_starting_place_Å": 0.01, "bader_charges_e": {"Al104": 2.61, "O126": -1.46, "sum over the ligands": -0.84}, "gap_eV": {"r²SCAN+rVV10": 6.86, "HSE06-D3(BJ)": 7.88}, "dipole_e_Å": 0.26}, {"state": "the surface with 2 OCH₃ on its Al atom and 2 F fewer", "formula": "Al₄₂C₂H₆O₄₄F₄₀", "other_starts_relaxed_by_dft_lie_higher_by_eV": [0.0], "bonded_neighbours_Å": {"Al104": "F113 1.78, O130 1.79, O125 1.79, O79 1.93, O74 1.94, O73 1.96"}, "bonds_that_tie_it_to_the_surface_Å": {"Al104": [1.78, 1.93, 1.94, 1.96]}, "ligands'_bonds_to_metal_atoms_Å": ["OCH₃: O125–Al96 1.84, O125–Al104 1.79", "OCH₃: O130–Al92 1.85, O130–Al104 1.79"], "rise_from_its_starting_place_Å": 0.04, "bader_charges_e": {"Al104": 2.6, "O125": -1.46, "O130": -1.46, "sum over the ligands": -1.69}, "gap_eV": {"r²SCAN+rVV10": 6.75, "HSE06-D3(BJ)": 7.75}, "band_edges_from_the_vacuum_eV": {"r²SCAN+rVV10": {"highest_filled": -7.67, "lowest_empty": -0.92}, "HSE06-D3(BJ)": {"highest_filled": -8.55, "lowest_empty": -0.8}}, "dipole_e_Å": 0.5, "positions_Å": "O73 1.12 0.95 10.24; O74 0.27 -1.45 10.25; O79 -1.38 0.49 10.26; Al92 -1.78 2.08 11.20; Al96 -0.90 -2.60 11.19; Al104 -0.01 0.00 11.52; F113 1.55 -0.33 12.31; O125 -1.04 -1.19 12.37; C126 -1.23 -1.26 13.79; H127 -1.71 -2.20 14.05; H128 -0.27 -1.21 14.30; H129 -1.87 -0.44 14.10; O130 -0.45 1.51 12.36; C131 -0.27 1.83 13.74; H132 -1.23 1.82 14.26; H133 0.40 1.10 14.20; H134 0.19 2.81 13.84"}, {"state": "CH₃OH", "formula": "CH₄O", "bonded_neighbours_Å": {"H1": "O2 0.96"}, "bader_charges_e": {"H1": 0.56, "O2": -1.11}}, {"state": "HF", "formula": "HF", "bonded_neighbours_Å": {"H1": "F2 0.92"}, "bader_charges_e": {"H1": 0.72, "F2": -0.72}}, {"state": "the surface without its Al atom and 3 F", "formula": "Al₄₁O₄₂F₃₉", "bonded_neighbours_Å": {"O74": "Al96 1.75, Al70 1.79, Al62 1.88", "O79": "Al92 1.75, Al69 1.79, Al62 1.88", "O73": "Al95 1.75, Al67 1.79, Al62 1.88", "Al96": "O74 1.75, O78 1.82, O83 1.86, F112 1.85, F118 1.86", "Al92": "O79 1.75, O76 1.82, O82 1.86, F106 1.85, F116 1.86", "Al95": "O73 1.75, O81 1.82, O88 1.86, F115 1.85, F111 1.86", "F116": "Al103 1.78, Al92 1.86", "F111": "Al99 1.78, Al95 1.86"}, "gap_eV": {"r²SCAN+rVV10": 6.72, "HSE06-D3(BJ)": 7.78}, "dipole_e_Å": 0.28, "positions_Å": "O73 7.45 11.89 10.23; O74 6.58 9.39 10.23; O79 4.84 11.39 10.23; Al92 4.46 12.93 10.98; Al95 8.96 11.46 10.98; Al96 5.44 8.29 10.98; F111 8.82 12.80 12.26; F116 3.37 12.13 12.26"}, {"state": "AlF(OCH₃)₂", "formula": "AlC₂H₆O₂F", "other_starts_relaxed_by_dft_lie_higher_by_eV": [0.05], "bonded_neighbours_Å": {"Al1": "F2 1.64, O3 1.67, O8 1.67"}, "bader_charges_e": {"Al1": 2.56, "F2": -0.88, "O3": -1.43, "O8": -1.43}, "homo_lumo_gap_eV": {"r²SCAN+rVV10": 5.82, "HSE06-D3(BJ)": 6.63}, "positions_Å": "Al1 7.56 8.55 7.93; F2 6.90 8.56 6.43; O3 7.73 7.08 8.72; C4 8.24 6.74 9.99; H5 8.55 7.62 10.57; H6 7.48 6.20 10.55; H7 9.11 6.09 9.87; O8 8.06 9.97 8.66; C9 8.05 11.33 8.26; H10 7.45 11.91 8.96; H11 9.07 11.72 8.28; H12 7.64 11.46 7.26"}, {"state": "AlF₃", "formula": "AlF₃", "bonded_neighbours_Å": {"Al1": "F4 1.63, F3 1.63, F2 1.63"}, "bader_charges_e": {"Al1": 2.6, "F4": -0.87}}, {"state": "(AlF(OCH₃)₂)₂", "formula": "Al₂C₄H₁₂O₄F₂", "other_starts_relaxed_by_dft_lie_higher_by_eV": [0.07], "bonded_neighbours_Å": {"Al1": "F2 1.65, O3 1.68, O8 1.81, O15 1.82", "Al13": "F14 1.65, O20 1.68, O15 1.81, O8 1.82"}, "bader_charges_e": {"Al1": 2.59, "Al13": 2.59, "F14": -0.88, "O20": -1.43}}, {"state": "Si(CH₃)₃(OCH₃)", "formula": "SiC₄H₁₂O", "bonded_neighbours_Å": {"Si1": "O14 1.65, C6 1.86, C10 1.87, C2 1.87"}, "bader_charges_e": {"Si1": 3.05, "C10": -0.73, "O14": -1.42}}, {"state": "SiF(CH₃)₃", "formula": "SiC₃H₉F", "bonded_neighbours_Å": {"Si1": "F2 1.61, C11 1.86, C3 1.86, C7 1.86"}, "bader_charges_e": {"Si1": 3.06, "F2": -0.88, "C11": -0.75}}]}, "run_times": ["r²SCAN+rVV10 relaxation in our DFT code, with the learned potential PET-MAD choosing the steps, 6 runs (122 to 134 atoms): 31 to 140 s each on 16 vCPUs (AMD EPYC, Intel Xeon).", "r²SCAN+rVV10 single point in our DFT code, with a search for lower electronic states, 6 runs (122 to 134 atoms): 44 to 146 s each on 16 vCPUs (AMD EPYC, AMD EPYC 9755, Intel Xeon).", "search for low forms with the learned potential PET-MAD and D3(BJ), 7 runs (122 to 134 atoms): 904 to 4,270 s each on 16 vCPUs (AMD EPYC, Intel Xeon).", "search for low forms with the learned potential PET-MAD and D3(BJ) (126 atoms): 1,660 s on 32 vCPUs (Intel Xeon).", "rev-vdW-DF2 single point in our DFT code, with a search for lower electronic states, 5 runs (122 to 134 atoms): 33 to 91 s each on 16 vCPUs (AMD EPYC, Intel Xeon).", "RPBE single point in our DFT code, with a search for lower electronic states, 5 runs (122 to 134 atoms): 27 to 65 s each on 16 vCPUs (AMD EPYC).", "HSE06-D3(BJ) single point in our DFT code, with a search for lower electronic states, 3 runs (122 to 126 atoms): 11 to 13 s each on one H200.", "ωB97M-V single point in our DFT code, with a search for lower electronic states, 3 runs (122 to 126 atoms): 25 to 26 s each on one H200.", "HSE06-D3(BJ) single point in our DFT code, with a search for lower electronic states, 2 runs (130 to 134 atoms): 226 to 425 s each on 16 vCPUs (AMD EPYC, AMD EPYC 9755).", "ωB97M-V single point in our DFT code, with a search for lower electronic states, 2 runs (130 to 134 atoms): 644 to 1,312 s each on 16 vCPUs (Intel Xeon).", "search for a molecule's low forms with the learned potential OrbMol-v2, 7 runs (2 to 23 atoms): 9 to 156 s each on 8 vCPUs (AMD EPYC, Intel Xeon).", "r²SCAN+rVV10 relaxation of a molecule in our DFT code, with the learned potential OrbMol-v2 choosing the steps, 9 runs (2 to 24 atoms): 12 to 72 s each on 16 vCPUs (AMD EPYC).", "r²SCAN+rVV10 single point of a molecule in our DFT code, with a search for lower electronic states, 7 runs (2 to 18 atoms): 29 to 86 s each on 8 vCPUs (AMD EPYC).", "rev-vdW-DF2 single point of a molecule in our DFT code, with a search for lower electronic states, 6 runs (2 to 18 atoms): 18 to 58 s each on 8 vCPUs (AMD EPYC).", "RPBE single point of a molecule in our DFT code, with a search for lower electronic states, 6 runs (2 to 18 atoms): 9 to 18 s each on 8 vCPUs (AMD EPYC).", "HSE06-D3(BJ) single point of a molecule in our DFT code, with a search for lower electronic states, 4 runs (2 to 14 atoms): 19 to 38 s each on 8 vCPUs (AMD EPYC).", "ωB97M-V single point of a molecule in our DFT code, with a search for lower electronic states, 3 runs (2 to 6 atoms): 63 to 80 s each on 8 vCPUs (AMD EPYC).", "HSE06-D3(BJ) single point of a molecule in our DFT code, with a search for lower electronic states, 3 runs (12 to 24 atoms): 10 to 11 s each on one H200.", "ωB97M-V single point of a molecule in our DFT code, with a search for lower electronic states, 4 runs (12 to 24 atoms): 18 to 24 s each on one H200.", "r²SCAN+rVV10 single point of a molecule in our DFT code, with a search for lower electronic states, 2 runs (24 atoms): 41 to 112 s each on 16 vCPUs (AMD EPYC, Intel Xeon).", "rev-vdW-DF2 single point of a molecule in our DFT code, with a search for lower electronic states (24 atoms): 36 s on 16 vCPUs (AMD EPYC).", "RPBE single point of a molecule in our DFT code, with a search for lower electronic states (24 atoms): 25 s on 16 vCPUs (Intel Xeon).", "a run of our DFT code that needed more memory (14 atoms): 55 s on 8 vCPUs (AMD EPYC)."]}